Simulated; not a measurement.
{"formula": "ScNi2In", "space_group": "Pmma", "property": "electric field gradients and quadrupole couplings", "method": {"name": "r²SCAN", "program": "our DFT code", "known_error": "In our tests on 74 crystals, 83 quadrupole couplings of various elements lay typically 10% from the measured ones, and within 25% four times in five, though small ones can be far off."}, "notes": ["The gradients are for atoms at rest. Vzz is the tensor's principal value of largest size. A coupling is the size of eQVzz/h, for the isotope's tabulated quadrupole moment Q (Stone, IAEA, INDC(NDS)-0833, 2021). A site's number counts its element's sites in the structure's order.", "Spin–orbit coupling is left out, which can move the gradients at and beside In. In our tests it moved some heavy elements' by next to nothing, and Bi's in Bi₂Se₃ by over half."], "caution": "Some of these results are doubtful; see the notes after them.", "values": {"sites": {"Sc": {"Vzz_1e21_V_per_m2": 2.07, "asymmetry": 0.39, "isotope": "45Sc", "quadrupole_coupling_size_MHz": 11.0, "highest_NQR_line_MHz": 2.32}, "Ni1": {"Vzz_1e21_V_per_m2": 1.13, "asymmetry": 0.57, "isotope": "61Ni", "quadrupole_coupling_size_MHz": 4.41, "highest_NQR_line_MHz": 2.32}, "Ni2": {"Vzz_1e21_V_per_m2": 1.71, "asymmetry": 0.35, "isotope": "61Ni", "quadrupole_coupling_size_MHz": 6.7, "highest_NQR_line_MHz": 3.42}, "In": {"Vzz_1e21_V_per_m2": 5.99, "asymmetry": 0.45, "Vzz_axis": "along a", "isotope": "115In", "quadrupole_coupling_size_MHz": 112, "highest_NQR_line_MHz": 18.3}}}, "structure": {"cell": {"a": 4.871, "b": 3.923, "c": 6.757}, "sites": [["Sc", "2e", 0.25, 0, 0.2583], ["Ni", "2b", 0, 0.5, 0], ["Ni", "2e", 0.25, 0, 0.8883], ["In", "2f", 0.25, 0.5, 0.6369]], "relaxed_in": "r²SCAN", "starting_structure": "a calculated one from the Alexandria database"}, "ground_state": {"method": "r²SCAN", "program": "our DFT code", "energy_above_hull_meV_per_atom": 19, "magnetic_order": "none"}, "notes_on_the_results": {"notes": ["By Löwdin's projections, In's p orbital along the axis of Vzz holds 0.83 electrons, and the two across it 0.89 each on average. These counts move charge from anions to cations, so they compare only between sites with like neighbours, and to about 0.03 electron. In our tests an imbalance of under 0.2 electron followed the gradient poorly.", "The gradient at Ni1 and Ni2 is less sure than the known error says. In our repeats of gradients over 0.3 × 10²¹ V/m² that passed our other checks, our DFT code's and VASP's sizes differed by over a quarter at 17 of 48 sites of Ni and 12 of 44 of Ir, against 4% of all others.", "At Sc, Ni1 and Ni2, a coarser mesh of k-points may change the gradient by up to a quarter, or by 0.04 × 10²¹ V/m² where it is small.", "The remaining notes are on the crystal's structure and ground state.", "Another structure of this formula, one from the Materials Project in space group Fm-3m, lies 12 meV per atom below the crystal."]}, "run_times": {"this_property": ["Our DFT code, r²SCAN single point with electric field gradients, 2 runs (8 atoms): 27 s (3,024 k-points) and 36 s (1,408 k-points) on 16 vCPUs.", "Our DFT code, r²SCAN single point (8 atoms, 640 k-points): 45 s on 4 vCPUs (AMD EPYC).", "Together these used 20 vCPU-minutes."]}}